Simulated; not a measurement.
{"formula": "Tl2CuHgBr6", "space_group": "C2/m", "property": "magnetic ordering temperature, exchange couplings and magnons", "method": {"name": "r²SCAN+U+rVV10 (U = 3 eV on Cu) fit to collinear orders' energies, with a classical Monte Carlo", "program": "The DFT code and UppASD 6.0.2", "known_error": "Our tests had too few crystals with such spins to give its error."}, "notes": ["The couplings are from the energies of collinear orders, with the relaxed crystal held. 14 runs were made, in cells of up to 40 atoms. The k-meshes have 16 to 36 points.", "The Curie–Weiss temperature is much rougher than an ordering temperature, and can have the wrong sign where couplings compete.", "With the same couplings, quantum spins S would have mean-field and Curie–Weiss temperatures (S + 1)/S times as large as these classical ones.", "With a U the couplings and magnons may still be too strong. Classical spins order too low, which can hide that in the temperature.", "The values leave out spin–orbit coupling.", "The remaining notes are on the crystal's structure and ground state.", "In our tests on five chlorides and bromides, the gap in r²SCAN with a U was up to 1.5 eV too narrow.", "r²SCAN+U+rVV10 can choose the wrong magnetic order, or give one to a crystal that really has none.", "Where Cu is beyond divalent, the gap and the moments can be false: r²SCAN with a U gave both to LaCuO₃, whose films are paramagnetic metals (Wang et al., arXiv:2504.07369, 2025)."], "caution": "Some of these results are doubtful; see the notes after them.", "structure": {"cell": {"a": 12.026, "b": 7.21, "c": 8.171, "beta": 120.27}, "sites": [["Tl", "4i", 0.2805, 0, 0.7929], ["Cu", "2a", 0, 0, 0], ["Hg", "2d", 0, 0.5, 0.5], ["Br", "4i", 0.2634, 0, 0.3609], ["Br", "8j", 0.0507, 0.2371, 0.8359]], "relaxed_in": "r²SCAN+U+rVV10 (U = 3 eV on Cu)", "starting_structure": "a calculated one from the Alexandria database"}, "values": {"neel_temperature_K": null}, "ground_state": {"method": "r²SCAN+U+rVV10", "program": "dft", "energy_above_hull_meV_per_atom": 28, "magnetic_order": "antiferromagnetic"}, "notes_on_the_results": {"notes": ["The fit is too poor for any of the figures below to be given as a value. Such a misfit comes from couplings of more than two spins, from orbitals that are filled differently in different orders, or from longer couplings than could be fitted.", "They are fitted to E = −Σ J e·e over pairs of unit vectors, so a positive J favours parallel spins. There are 4 couplings, out to 8.2 Å, which take in those of longer bonds. Of the couplings, 3 are too small to tell from none, and taken as none. The fit misses the energies by 1.5 meV per spin, where those energies span 12 meV per spin. The spins are Cu 1.0 μB, by the orders' net moments.", "The chief couplings in meV, each with the first atom's number of such neighbours and how their spins lie: Cu–Cu −4.95 (2 at 7.21 Å, opposed).", "All of one atom's couplings add up to: Cu +9.90 meV. In such a sum each counts as positive where it favours this order. In the model, parallel spins lie 9.9 meV per spin above this order, with the structure held.", "In the model this order is stable against every small turn, so no spiral, canting or other order lies lower.", "In a classical Monte Carlo (UppASD) it orders at 1.2 K, against 38 K in mean field. Its couplings of over a twentieth of the strongest join the spins only into chains. The Monte Carlo's figure then rests on what little holds the order together, and on the shape of the sample that was simulated, so it isn't given as a value. Whether and where the real crystal orders would also depend on quantum fluctuations and on the anisotropy, which is left out. The Curie–Weiss temperature is −38 K for these classical spins.", "Magnons, by UppASD's linear spin-wave theory without anisotropy: their band is 20 meV wide, and long waves travel at 22 km/s in the fastest direction. The long waves' speed in the slowest direction couldn't be settled."]}, "run_times": {"this_property": ["r²SCAN+U+rVV10 single point, 14 runs (spin-polarised): from 9 s (20 atoms, 32 k-points) to 37 s (40 atoms, 18 k-points) on 16 vCPUs (Intel Xeon), summing to 4.5 min.", "UppASD, classical Heisenberg Monte Carlo temperature scan with the model's ground state and spin waves (2 spins and 2 couplings per cell, supercells of some thousands of spins): 24 s on 16 vCPUs (Intel Xeon).", "Together these used 79 vCPU-minutes."]}}